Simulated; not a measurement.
{"series": "Sn on the In site of amorphous In₃GaZn₂O₈ in a stack of amorphous Al₂O₃ on amorphous In₃GaZn₂O₈, by its depth at interface 1, amorphous In₃GaZn₂O₈ under amorphous Al₂O₃", "what_changes": "its depth, and with it the local bonds and strain, and the potential of any built-in field, which in a glass is an accident of this small cell", "about": "These values are gathered from the members' own records, and the series may have further members that aren't given here. A pair of members is compared in the methods that have both. The methods disagree on it if two put it in opposite orders, each by more than any stated margin, and it's otherwise too close to tell if one is within that margin. Signs are counted likewise. A percentage is null where the mean size is within the margin. Agreement between methods doesn't show that they're right.", "quantities": [{"quantity": "the formation energy of charge +1, in eV, with atoms exchanged with their elements and the Fermi level at the valence edge of amorphous In₃GaZn₂O₈", "methods_and_checks": ["Plane-wave PAW DFT, with waves that fade out about a cutoff of 510 eV and end at 561, the one k-point (¼, ¼, ¼) and 0.01 eV of Gaussian smearing. The meta-GGA r²SCAN and the screened hybrid HSE06 each relaxed all the atoms, at a fixed lattice. Each cell is a periodic stack of 200 to 350 atoms or so, and a charge's images are corrected for in a model of layered dielectrics. Each charge has the lowest form that a search found near that site with the charge kept at the defect. Where a level lies outside the stack's gap, one of its charges is only metastable, and may lie several eV over a form that gives its carrier to the bands. A layer's band edges are calculated apart, in the same functional on a k-mesh, and lined up by the potential at its inner atoms. They are the bulk material's, and lack a thin layer's confinement, though a monolayer's are those of the lone sheet. A crystal's have r²SCAN's shift from spin–orbit coupling, which nothing else has, and a glass's lie in the tails of its bands. Against 10 measured levels of dangling bonds at Si and SiC under SiO₂, HSE06 was 0.58 eV off on average (28% of the gap). That failed our check, as it did no better between like cases than predicting no change. On Si its +1/0 levels were on average 0.31 eV too low (28%), and its 0/−1 levels 0.13 eV too high (12%). On SiC those of a C adatom over a second-layer C, which may not be the measured centre, were 2.01 eV too high (62%). Against 46 measured levels of main-group defects in bulk crystals, placed in the middle of such stacks' channels, HSE06 gave a value for 43, and was 0.13 eV off on average (7% of the gap). That missed our marks, but beat predicting no change between like cases. Against 24 measured levels of transition metals placed likewise, HSE06 was 0.18 eV off on average (13% of the gap). That passed our check. Against 9 measured levels in insulators, which are less surely assigned, HSE06 gave a value for 7, and was 0.54 eV off on average (8% of the insulator's calculated gap), mostly too low. That missed our marks, but beat predicting no change between like cases. Against 36 measured valence offsets at insulators, HSE06 was 0.73 eV off on average (36% of their size), mostly too low. That missed our marks, but beat predicting no change between like cases. HSE06's isotropic hyperfine couplings were a median of 22% from 9 measured ones. That missed our marks, but beat predicting no change between like cases."], "members": [{"member": "6.6 Å into the amorphous In₃GaZn₂O₈ from interface 1, amorphous In₃GaZn₂O₈ under amorphous Al₂O₃ (at In29, which was bonded to six O)", "HSE06": -2.59, "HISS": -3.01, "r²SCAN": -1.65}, {"member": "4.3 Å into the amorphous In₃GaZn₂O₈ from interface 1, amorphous In₃GaZn₂O₈ under amorphous Al₂O₃ (at In39, which was bonded to four O)", "note": "In HSE06's charge −1 the stack has rebonded well beyond the defect, and an atom over 5 Å away has moved by over 1 Å. Its energy and levels include that rearrangement. A cell of twice the area moves HSE06's energy of charge −1 by +0.29 eV, so the values aren't converged to better than that.", "HSE06": -1.66, "HISS": -2.09, "r²SCAN": -0.69}, {"member": "2.4 Å into the amorphous In₃GaZn₂O₈ from interface 1, amorphous In₃GaZn₂O₈ under amorphous Al₂O₃ (at In3, which was bonded to five O)", "HSE06": -2.25, "HISS": -2.67, "r²SCAN": -1.26}, {"member": "0.9 Å into the amorphous In₃GaZn₂O₈ from interface 1, amorphous In₃GaZn₂O₈ under amorphous Al₂O₃ (at In12, which was bonded to five O)", "HSE06": -2.05, "HISS": -2.45, "r²SCAN": -1.07}, {"member": "0.0 Å into the amorphous Al₂O₃ from interface 1, amorphous In₃GaZn₂O₈ under amorphous Al₂O₃ (at In14, which was bonded to five O)", "HSE06": -2.23, "HISS": -2.68, "r²SCAN": -1.2}], "agreement": {"margin": 0.05, "all methods": {"on_each_member's_sign": {"agree": 5, "disagree": 0}, "on_each_pair's_order": {"agree": 9, "disagree": 0, "too_close_to_tell": 1}}, "HISS against HSE06": {"on_each_member's_sign": {"agree": 5, "disagree": 0}, "on_each_pair's_order": {"agree": 9, "disagree": 0, "too_close_to_tell": 1}, "mean_difference": -0.424, "mean_absolute_difference_as_percent_of_the_mean_size": 19.7, "mean_absolute_difference_in_changes_between_members_as_percent_of_their_mean_size": 5.3}, "r²SCAN against HSE06": {"on_each_member's_sign": {"agree": 5, "disagree": 0}, "on_each_pair's_order": {"agree": 9, "disagree": 0, "too_close_to_tell": 1}, "mean_difference": 0.982, "mean_absolute_difference_as_percent_of_the_mean_size": 45.5, "mean_absolute_difference_in_changes_between_members_as_percent_of_their_mean_size": 9.7}}}]}